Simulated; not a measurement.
{"formula": "InSbS3", "space_group": "Pnma", "property": "point defect", "of": {"defect": "S vacancy", "site": ["S", "4c", 0.001, 0.25, 0.8833]}, "method": {"name": "DD-RSH-CAM supercell at one k-point, with the atoms relaxed from where r²SCAN+rVV10 left them after a search in PBEsol, and corrected for its size, with r²SCAN+rVV10's changes of energy in a larger supercell of 120 atoms", "program": "VASP 6.6.1, with our DFT code for the band gap and the permittivities, and pydefect 0.10.1 for the correction", "known_error": "Seven anion vacancies' levels were 0.2 eV from measured ones on average; those tests had no larger supercell and no relaxation in the hybrid."}, "notes": ["Only the nearest neighbours are listed, so longer bonds may be left out. An element's sites are numbered in the order in which the structure lists them.", "The remaining notes are on the crystal's structure and ground state.", "The gap in r²SCAN+rVV10 is typically 20 to 30% too narrow, by our tests."], "caution": "The crystal's structure or ground state is in some doubt; see the notes after the results.", "values": {"host_band_gap_eV": 2.24, "stable_charges": [2, 0], "further_charges_may_be_stable": true, "transition_levels": [{"charges": "+2/0", "above_valence_band_eV": 1.78, "below_conduction_band_eV": 0.46}]}, "structure": {"cell": {"a": 9.325, "b": 3.824, "c": 13.277}, "sites": [["In", "4c", 0.1526, 0.25, 0.0438], ["Sb", "4c", 0.0268, 0.25, 0.6505], ["S", "4c", 0.001, 0.25, 0.8833], ["S", "4c", 0.1587, 0.25, 0.484], ["S", "4c", 0.3094, 0.25, 0.2082]], "relaxed_in": "r²SCAN+rVV10", "starting_structure": "a calculated one from the Materials Project"}, "ground_state": {"method": "r²SCAN+rVV10", "program": "our DFT code", "energy_above_hull_meV_per_atom": 0, "magnetic_order": "none"}, "notes_on_the_results": {"notes": ["Charges from +2 to −2 were calculated, in a supercell of 60 atoms whose images lie 10.1 Å apart. There, at one mean-value k-point, away from Γ, VASP relaxed 35 defect structures with PBEsol, and then, with r²SCAN+rVV10, the best at each charge that the defect held. A relaxation stops, often at its first step in the second functional, once it is predicted to gain under 4 meV more in the first or 8 meV in the second, and that gain is counted. One that runs out of steps may have up to 50 meV left. The size correction (after Kumagai and Oba) uses a static permittivity of 16 to 37 by axis. Each of three sites of S had its own search through the charges. The numbers here are for the site S1, on which the defect costs least in r²SCAN+rVV10, to within 0.1 eV, in mid-gap.", "VASP then relaxed the perfect cell and six of the defect's structures in DD-RSH-CAM, on the same lattice but without dispersion forces. The perfect cell's atoms moved by up to 0.06 Å, which gained 0.40 eV, and the defect's structures were given the same moves beforehand. The valence-band top is the perfect cell's highest level, moved by r²SCAN's step from its k-point to the true top. The gap of 2.24 eV is DD-RSH-CAM's by our DFT code on r²SCAN's structure, less the 0.04 eV by which relaxing narrowed it at the cell's k-point. These values leave out spin–orbit coupling, which narrows the ground state's gap by 0.03 eV. DD-RSH-CAM's share of exact exchange falls from 100% at short range to 12% at long range, which is the inverse of the crystal's electronic permittivity, and is half way between at 0.4 Å.", "With r²SCAN+rVV10, VASP also relaxed the states that are stable or nearly so in a larger supercell, of 120 atoms whose images lie 14.8 Å apart, and corrected them likewise. That changed their energies by −0.04 eV at +2, −0.03 eV at +1, −0.07 eV at 0, −0.12 eV at −1 and −0.11 eV at −2. DD-RSH-CAM wasn't run in that cell, and its energies at those charges are given the same changes.", "As the Fermi level rises through the gap, the defect's charge seems to go from +2 to 0. (+2/0) lies 1.78 eV above the valence-band top and 0.46 eV below the conduction-band bottom. It takes more than one electron at once (negative U), and there the charge +1 lies 0.17 eV higher.", "Counting from the valence-band top, the study from r²SCAN+rVV10's energies, in HSE06's gap of 2.1 eV, has (+2/0) at 1.63 eV. That puts (+2/0) 0.51 eV below HSE06's conduction-band bottom.", "At a charge of +2, its 3 nearest In (at first 2.56 Å away) move about 0.35 Å outwards. At a charge of 0, its 3 nearest In (at first 2.56 Å away) move by up to 0.2 Å outwards and 0.6 Å inwards.", "At a charge of −2 it can rearrange, but the best such structure that was found misses being stable by 0.29 eV where it comes nearest: one In atom nearby moves 1.4 Å towards the site, and then has 3 S at 2.64 to 2.75 Å and 1 In at 3.09 Å.", "The defect's own relaxation in DD-RSH-CAM gained 0.02 eV at +2, 0.01 eV at +1, 0.03 eV at 0, 0.09 eV at −1 and 0.06 eV at −2.", "The following capture's numbers are only for information, and aren't settled, since one of its two states isn't counted as stable. At a charge of 0 the defect can capture a hole from the valence-band top, which frees 1.61 eV. The atoms then move, by 6.4 amu^½ Å in mass-weighted distance, and give 0.77 eV to phonons, so the emission peaks at 0.84 eV. Of that relaxation, 0.13 eV is the correction for the cell's size, mostly for the ions' polarisation beyond it. The motion and its forces are only those within the cell. By the forces that set off that motion, the phonons' mean energy is 20 meV, and so the Huang–Rhys factor is 39. That makes the band 0.29 eV wide at half its height in the cold, and 0.48 eV at 300 K. The two states' parabolas cross 0.23 eV up, which is the classical barrier to capture without light. Any error in DD-RSH-CAM's gap passes into these energies. This capture is at the level (+1/0), 1.61 eV above the valence-band top and 0.63 eV below the conduction-band bottom. That isn't among the levels above, since the state at a charge of +1 misses being stable by 0.17 eV where it comes nearest. In that state, with one unpaired electron and 46% of the atoms' spin on one In, its 3 nearest In (at first 2.56 Å away) move by up to 0.3 Å outwards and 0.2 Å inwards.", "The levels on the other sites are only for information, and are from r²SCAN+rVV10's energies in the first supercell, counted from HSE06's valence-band top. On S2 it costs 0.08 eV more in mid-gap, and has (+2/0) at 1.52 eV. On S3 it costs 0.24 eV more in mid-gap, and has (+2/0) at 1.24 eV; (0/−2) at 1.77 eV. Another site is within 0.1 eV of the cheapest somewhere in the gap, and its donor, acceptor and deepest levels may differ from the reported site's by over 0.25 eV, so the real crystal may have both sites' levels.", "The study in r²SCAN has these doubts, which the hybrid hasn't tested. A separate search, for the crystal's doping limits, found this defect lower in the first supercell, with a formation energy at the valence-band top of 3.25 eV at a charge of −1 and 4.95 eV at −2, though perhaps on another site. So a stable charge or a level may be missing or wrong here.", "The remaining notes are on the crystal's structure and ground state.", "Learned potentials relaxed some other structures of this formula and put them higher, and DFT didn't calculate them, so one may still be lower."]}, "run_times": {"this_property": ["Our DFT code, r²SCAN DFPT permittivity and Born charges with their ground state (20 atoms, 36 k-points, further k-points of its own for the field's response): 55 s on 16 vCPUs (AMD EPYC).", "Our DFT code, RPA@r²SCAN dielectric matrix at one q-point with its ground state (20 atoms, 2 k-points, 1,975 empty bands, 150 eV screening cutoff): 87 s on 16 vCPUs (AMD EPYC).", "Our DFT code, DD-RSH-CAM single point (20 atoms, 24 k-points): 2.7 min on 16 vCPUs (AMD EPYC).", "Our DFT code, DD-RSH-CAM's screened stand-in single point with band energies (20 atoms, 24 k-points, bands at 7 k-points): 4.9 min on 16 vCPUs (AMD EPYC).", "Our DFT code, r²SCAN single point, 2 runs (20 atoms): 11 s (20 k-points) and 27 s (84 k-points) on 4 vCPUs (AMD EPYC).", "Our DFT code, r²SCAN single point with band energies, 2 runs (20 atoms, 20 k-points): 8 s (bands at 24 k-points) and 14 s (bands at 67 k-points) on 16 vCPUs (AMD EPYC).", "Our DFT code, r²SCAN single point with band energies (20 atoms, 48 k-points, bands at 4 k-points): 20 s on 4 vCPUs (AMD EPYC).", "Our DFT code, HSE06 single point with band energies (20 atoms, 24 k-points, bands at 7 k-points): 4.7 min on 16 vCPUs (AMD EPYC).", "Our DFT code, r²SCAN DFPT Γ-point phonons, permittivity and Born charges with their ground state (20 atoms, 36 k-points, further k-points of its own for the field's response): 95 s on 16 vCPUs (AMD EPYC).", "pydefect, finite-size charge corrections, 57 runs: 2 to 9 s each on 4 vCPUs, summing to 2.8 min.", "Its runs, timed or not, include those on the perfect crystal, and the semilocal search for the defect's structures."]}}